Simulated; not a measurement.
{"formula": "VSe2O6", "space_group": "P4cc", "property": "band gap and magnetic moments under pressure", "method": {"name": "r²SCAN+U (U = 1 eV on V), from cells of slightly less and more volume with the shape and atoms relaxed, at 0 K", "program": "dft", "known_error": "In our tests of r²SCAN on nine mostly stiff crystals without moments, the gap's dE/d ln V was on average 1.0 eV from the measured one and its dE/dP 7 meV per GPa, though a soft crystal's error per GPa can be many times that, and those tests say nothing of a magnet's slopes."}, "notes": ["The remaining notes are on the crystal's structure and ground state.", "A real form can lie above another if it is made at high pressure or temperature. DFT can also misrank two forms, as r²SCAN puts rutile above anatase, and hcp Co above bcc.", "r²SCAN+U can choose the wrong magnetic order, or give one to a crystal that really has none.", "A U can give moments to a compound with one d electron that really has none, as it does the metal SrVO₃, and VO₂, whose ions really pair."], "caution": "Some of these results are doubtful; see the notes after them.", "structure": {"cell": {"a": 11.269, "c": 7.845}, "sites": [["V", "2a", 0, 0, 0], ["V", "2b", 0.5, 0.5, 0.2477], ["V", "4c", 0, 0.5, 0.074], ["Se", "8d", 0.1021, 0.2406, 0.1716], ["Se", "8d", 0.2825, 0.3679, 0.5679], ["O", "2a", 0, 0, 0.2921], ["O", "2b", 0.5, 0.5, 0.4562], ["O", "4c", 0, 0.5, 0.2789], ["O", "8d", 0.0926, 0.3512, 0.0296], ["O", "8d", 0.1216, 0.1228, 0.5423], ["O", "8d", 0.1446, 0.4049, 0.5211], ["O", "8d", 0.2546, 0.2548, 0.7335], ["O", "8d", 0.3277, 0.4748, 0.7057]], "relaxed_in": "r²SCAN+U (U = 1 eV on V)", "starting_structure": "a calculated one from the Materials Project"}, "values": {"gap_slope_with_pressure_meV_per_GPa": null, "gap_slope_with_log_volume_eV": null, "least_direct_gap_slope_with_log_volume_eV": null, "log_moment_slope_with_log_volume": 0.2, "hydrostatic_bulk_modulus_GPa": 35.7}, "ground_state": {"method": "r²SCAN+U", "program": "dft", "energy_above_hull_meV_per_atom": 15, "band_gap_eV": 1.83, "magnetic_order": "ferrimagnetic", "kind_of_order_is_decided_in_this_method": false}, "notes_on_the_results": {"notes": ["With 2% less and more volume (steps of 0.02 in ln V), and the shape and atoms relaxed, in the same magnetic order, the pressure changes by +0.80 and −0.63 GPa, which is a bulk modulus of 35.7 GPa. Each 1% of volume changes a by 0.17% and c by 0.66%.", "The r²SCAN+U gap changes by −117 meV when squeezed and by +104 meV when stretched. Those make no single slope. The squeezed side alone gives a dE/d ln V of 5.86 eV and the stretched side 5.18, and neither counts as a result.", "The least direct gap changes by −117 meV when squeezed and by +104 meV when stretched. Those make no single slope. The squeezed side alone gives a dE/d ln V of 5.85 eV and the stretched side 5.19, and neither counts as a result.", "The integral of the spin density's size, which is 0.15 μB per atom, changes by −0.44% when squeezed and by +0.38% when stretched, so d ln m/d ln V is 0.20. The net moment doesn't change.", "The remaining notes are on the crystal's structure and ground state.", "The crystal lies 15 meV per atom above another structure of this formula, one built by analogy with a form of MnSe₂O₆, in space group P2_1/c.", "The magnetic order is undecided, since the lowest states are too close to rank with confidence.", "The gap depends on the order: in r²SCAN+U and on the same k-points, another state, with opposed spins and no net moment, has a gap that is 0.20 eV wider."]}, "run_times": {"this_property": ["r²SCAN+U relaxation in a fixed cell, 7 runs (72 atoms, 54 k-points, spin-polarised): from 2.0 min (2 steps) to 10 min (7 steps) on 16 vCPUs, summing to 41 min.", "r²SCAN+U single point with band energies, 3 runs (72 atoms, 54 k-points, bands at 18 k-points, spin-polarised): 1.8 to 2.6 min each on 16 vCPUs (AMD EPYC), summing to 6.9 min.", "Together these used 13 vCPU-hours."]}}